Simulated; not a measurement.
{"series": "Responses to fields and strains: HfO2 with 2n Y on cation sites and n anion vacancies, in a cell of 32 formula units, stress-free", "what_changes": "the number n", "about": "These values are gathered from the members' own records, and the series may have further members that aren't given here. A pair of members is compared in the methods that have both. The methods disagree on it if two put it in opposite orders, each by more than any stated margin, and it's otherwise too close to tell if one is within that margin. Signs are counted likewise. A percentage is null where the mean size is within the margin. Agreement between methods doesn't show that they're right.", "quantities": [{"quantity": "the polar phase's mean static permittivity", "methods_and_checks": ["DFT, for one domain at 0 K, from structures that the learned potential PET-MAD proposed. Each functional has its own relaxations. Against measurements, the static permittivity of stress-free cells in r²SCAN+rVV10 had errors of −31 to +145% (8 values) in HfO2 and its alloys and −11 to +27% (6 values) in ZrO2 and its alloys."], "members": [{"member": "n = 0 (Hf32O64)", "r²SCAN+rVV10": 20.9, "r²SCAN": 21.6, "PBEsol": 22.3, "LDA": 21.1, "HSE06": 20.8}, {"member": "n = 1 (Hf30Y2O63)", "r²SCAN+rVV10": 21.0, "r²SCAN": 21.7, "PBEsol": 22.3, "LDA": 21.2, "HSE06": 20.9}, {"member": "n = 2 (Hf28Y4O62)", "r²SCAN+rVV10": 22.0, "r²SCAN": 22.2, "PBEsol": 23.6, "LDA": 22.7, "HSE06": 21.8}, {"member": "n = 3 (Hf26Y6O61)", "note": "In every method the polar cell lies 40 to 42% of the way from the pure phase to the tetragonal phase, so its piezoelectric constants can be far from an undistorted one's.", "r²SCAN+rVV10": 24.3, "r²SCAN": 24.5, "PBEsol": 27.2, "HSE06": 24.0}], "agreement": {"margin": 0.2, "all methods": {"on_each_member's_sign": {"agree": 4, "disagree": 0}, "on_each_pair's_order": {"agree": 5, "disagree": 0, "too_close_to_tell": 1}}, "r²SCAN against r²SCAN+rVV10": {"on_each_member's_sign": {"agree": 4, "disagree": 0}, "on_each_pair's_order": {"agree": 5, "disagree": 0, "too_close_to_tell": 1}, "mean_difference": 0.45, "mean_absolute_difference_as_percent_of_the_mean_size": 2.0, "mean_absolute_difference_in_changes_between_members_as_percent_of_their_mean_size": 17.9}, "PBEsol against r²SCAN+rVV10": {"on_each_member's_sign": {"agree": 4, "disagree": 0}, "on_each_pair's_order": {"agree": 5, "disagree": 0, "too_close_to_tell": 1}, "mean_difference": 1.8, "mean_absolute_difference_as_percent_of_the_mean_size": 8.2, "mean_absolute_difference_in_changes_between_members_as_percent_of_their_mean_size": 44.6}, "HSE06 against r²SCAN+rVV10": {"on_each_member's_sign": {"agree": 4, "disagree": 0}, "on_each_pair's_order": {"agree": 5, "disagree": 0, "too_close_to_tell": 1}, "mean_difference": -0.175, "mean_absolute_difference_as_percent_of_the_mean_size": 0.8, "mean_absolute_difference_in_changes_between_members_as_percent_of_their_mean_size": 6.3}, "LDA against r²SCAN+rVV10": {"on_each_member's_sign": {"agree": 3, "disagree": 0}, "on_each_pair's_order": {"agree": 2, "disagree": 0, "too_close_to_tell": 1}, "mean_difference": 0.367, "mean_absolute_difference_as_percent_of_the_mean_size": 1.7, "mean_absolute_difference_in_changes_between_members_as_percent_of_their_mean_size": 45.5}}}, {"quantity": "the polar phase's e33, in C/m²", "methods_and_checks": ["DFT, for one domain at 0 K, from structures that the learned potential PET-MAD proposed. Each functional has its own relaxations. Signs are for an axis along the polarisation, as counted from the fluorite structure. This quantity wasn't checked against measurements in HfO2 or ZrO2."], "members": [{"member": "n = 0 (Hf32O64)", "r²SCAN+rVV10": -1.4, "r²SCAN": -1.27, "PBEsol": -1.34, "LDA": -1.47, "HSE06": -1.3}, {"member": "n = 1 (Hf30Y2O63)", "r²SCAN+rVV10": -1.34, "r²SCAN": -1.21, "PBEsol": -1.26, "LDA": -1.4, "HSE06": -1.2}, {"member": "n = 2 (Hf28Y4O62)", "r²SCAN": -0.67, "PBEsol": -0.61, "LDA": -0.77, "HSE06": -0.58}, {"member": "n = 3 (Hf26Y6O61)", "note": "In every method the polar cell lies 40 to 42% of the way from the pure phase to the tetragonal phase, so its piezoelectric constants can be far from an undistorted one's.", "r²SCAN": -0.11, "PBEsol": 0.11, "HSE06": -0.02}]}, {"quantity": "the polar phase's d33 with its plane clamped, in pm/V", "methods_and_checks": ["DFT, for one domain at 0 K, from structures that the learned potential PET-MAD proposed. Each functional has its own relaxations. Signs are for an axis along the polarisation, as counted from the fluorite structure. This quantity wasn't checked against measurements in HfO2 or ZrO2."], "members": [{"member": "n = 0 (Hf32O64)", "r²SCAN+rVV10": -3.42, "r²SCAN": -3.1, "PBEsol": -3.42, "LDA": -3.64, "HSE06": -3.11}, {"member": "n = 1 (Hf30Y2O63)", "r²SCAN+rVV10": -3.44, "r²SCAN": -3.09, "PBEsol": -3.36, "LDA": -3.6, "HSE06": -3.0}, {"member": "n = 2 (Hf28Y4O62)", "r²SCAN": -1.61, "PBEsol": -1.3, "LDA": -1.76, "HSE06": -1.3}, {"member": "n = 3 (Hf26Y6O61)", "note": "In every method the polar cell lies 40 to 42% of the way from the pure phase to the tetragonal phase, so its piezoelectric constants can be far from an undistorted one's.", "r²SCAN": -0.29, "PBEsol": 0.27, "HSE06": -0.06}]}, {"quantity": "the tetragonal phase's mean static permittivity", "methods_and_checks": ["DFT, for one domain at 0 K, from structures that the learned potential PET-MAD proposed. Each functional has its own relaxations. Against measurements, the static permittivity of stress-free cells in r²SCAN+rVV10 had errors of −31 to +145% (8 values) in HfO2 and its alloys and −11 to +27% (6 values) in ZrO2 and its alloys."], "members": [{"member": "n = 0 (Hf32O64)", "r²SCAN+rVV10": 79.6, "r²SCAN": 122.1, "PBEsol": 85.4, "LDA": 56.2, "HSE06": 81.3}, {"member": "n = 1 (Hf30Y2O63)", "note": "In r²SCAN and HSE06 the tetragonal cell has distorted with the cell's own period, and only 42 to 53% of the Hf and Zr that could have eight bonds keep them. That can halve its permittivity. The other methods are in a less distorted form. The tetragonal phase's ions don't respond linearly to fields of ±1 MV/cm in r²SCAN+rVV10, so its linear values may hold only for much smaller ones.", "r²SCAN+rVV10": 58.6, "r²SCAN": 31.0, "PBEsol": 59.4, "LDA": 42.0, "HSE06": 36.7}, {"member": "n = 2 (Hf28Y4O62)", "note": "In every method the tetragonal cell has distorted with the cell's own period, and only 52 to 71% of the Hf and Zr that could have eight bonds keep them. That can halve its permittivity. In r²SCAN+rVV10 the tetragonal cell would deform if it were wholly free, so its permittivity is only that of a held cell. The other methods weren't tested for that.", "PBEsol": 30.1, "LDA": 31.5, "HSE06": 28.2}, {"member": "n = 3 (Hf26Y6O61)", "note": "In r²SCAN+rVV10 it's nearer to the cubic phase than to the tetragonal one. In every method the tetragonal cell has distorted with the cell's own period, and only 43 to 49% of the Hf and Zr that could have eight bonds keep them. That can halve its permittivity. The tetragonal phase's ions don't respond linearly to fields of ±1 MV/cm in r²SCAN+rVV10, so its linear values may hold only for much smaller ones.", "r²SCAN+rVV10": 29.0, "r²SCAN": 28.9, "PBEsol": 31.5, "LDA": 29.4, "HSE06": 28.3}]}, {"quantity": "the monoclinic phase's mean static permittivity", "methods_and_checks": ["DFT, for one domain at 0 K, from structures that the learned potential PET-MAD proposed. Each functional has its own relaxations. Against measurements, the static permittivity of stress-free cells in r²SCAN+rVV10 had errors of −31 to +145% (8 values) in HfO2 and its alloys and −11 to +27% (6 values) in ZrO2 and its alloys."], "members": [{"member": "n = 0 (Hf32O64)", "r²SCAN+rVV10": 17.3, "r²SCAN": 17.6, "PBEsol": 18.2, "LDA": 17.5, "HSE06": 17.0}, {"member": "n = 1 (Hf30Y2O63)", "r²SCAN+rVV10": 17.1, "r²SCAN": 17.5, "PBEsol": 18.1, "LDA": 17.3, "HSE06": 16.9}, {"member": "n = 2 (Hf28Y4O62)", "r²SCAN+rVV10": 17.1, "r²SCAN": 17.5, "PBEsol": 18.0, "LDA": 17.2, "HSE06": 16.8}, {"member": "n = 3 (Hf26Y6O61)", "r²SCAN+rVV10": 16.6, "r²SCAN": 17.0, "PBEsol": 17.5, "LDA": 16.7, "HSE06": 16.4}], "agreement": {"margin": 0.2, "all methods": {"on_each_member's_sign": {"agree": 4, "disagree": 0}, "on_each_pair's_order": {"agree": 3, "disagree": 0, "too_close_to_tell": 3}}, "r²SCAN against r²SCAN+rVV10": {"on_each_member's_sign": {"agree": 4, "disagree": 0}, "on_each_pair's_order": {"agree": 3, "disagree": 0, "too_close_to_tell": 3}, "mean_difference": 0.375, "mean_absolute_difference_as_percent_of_the_mean_size": 2.2, "mean_absolute_difference_in_changes_between_members_as_percent_of_their_mean_size": 14.3}, "PBEsol against r²SCAN+rVV10": {"on_each_member's_sign": {"agree": 4, "disagree": 0}, "on_each_pair's_order": {"agree": 3, "disagree": 0, "too_close_to_tell": 3}, "mean_difference": 0.925, "mean_absolute_difference_as_percent_of_the_mean_size": 5.4, "mean_absolute_difference_in_changes_between_members_as_percent_of_their_mean_size": 14.3}, "LDA against r²SCAN+rVV10": {"on_each_member's_sign": {"agree": 4, "disagree": 0}, "on_each_pair's_order": {"agree": 3, "disagree": 0, "too_close_to_tell": 3}, "mean_difference": 0.15, "mean_absolute_difference_as_percent_of_the_mean_size": 0.9, "mean_absolute_difference_in_changes_between_members_as_percent_of_their_mean_size": 19.0}, "HSE06 against r²SCAN+rVV10": {"on_each_member's_sign": {"agree": 4, "disagree": 0}, "on_each_pair's_order": {"agree": 3, "disagree": 0, "too_close_to_tell": 3}, "mean_difference": -0.25, "mean_absolute_difference_as_percent_of_the_mean_size": 1.5, "mean_absolute_difference_in_changes_between_members_as_percent_of_their_mean_size": 19.0}}}]}